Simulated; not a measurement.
{"formula": "Sc5Ge3S", "space_group": "P6_3/mcm", "property": "phonon-limited electrical resistivity", "method": {"name": "Harmonic phonons and their coupling to the electrons by linear response in r²SCAN, without spin–orbit coupling, and then the Boltzmann equation, whose result our own script scales to the converged plasma energy", "program": "dft", "known_error": "In our tests it gave 0.35 to 1.6 times the measured resistivities of 37 compounds, and typically 0.85 times."}, "notes": ["The mesh of phonons stands for a supercell 12 Å wide. The electrons' smearing of 0.4 eV, with which the phonons were calculated, can hide a weak charge-density wave. For the sums over the Fermi surface, the phonons and their coupling were interpolated onto a much denser mesh.", "The resistivity that is given without an axis is the inverse of the conductivity's mean over directions, the mean free path is a mean too, and the plasma energy a root mean square.", "Spin fluctuations are left out, and if they are strong here they would add to the resistivity.", "In our tests on 20 superconductors, λ in r²SCAN was typically 1.5 times the value inferred from experiment."], "caution": "Some of these results are doubtful; see the notes after them.", "structure": {"cell": {"a": 8.064, "c": 6.116}, "sites": [["Sc", "4d", "1/3", "2/3", 0], ["Sc", "6g", 0.2513, 0, 0.25], ["Ge", "6g", 0.6005, 0, 0.25], ["S", "2b", 0, 0, 0]], "relaxed_in": "r²SCAN", "starting_structure": "a guess, made by putting other elements into another crystal's structure, and relaxing or resizing it with learned potentials"}, "values": {"resistivity_300K_microohm_cm": 110, "resistivity_by_axis_300K_microohm_cm": {"a": 110, "c": 98}, "resistivity_rise_300K_percent_per_K": 0.37, "resistivity_77K_microohm_cm": 14, "resistivity_of_8nm_wire_along_best_of_three_axes_300K_microohm_cm": 120, "current_weighted_mean_free_path_300K_nm": 3.6, "drude_lifetime_300K_fs": 15, "electronic_thermal_conductivity_by_wiedemann_franz_300K_W_per_m_K": 6.9, "plasma_energy_eV": 1.7, "plasma_energy_by_axis_eV": {"a": 1.7, "c": 1.8}, "root_mean_square_fermi_speed_1e6_m_per_s": 0.19, "states_of_both_spins_at_fermi_level_per_eV_per_atom": 0.6, "electron_phonon_coupling_lambda": 0.25, "transport_electron_phonon_coupling": 0.29, "phonon_energy_below_which_half_of_the_transport_coupling_lies_meV": 21, "phonon_energy_below_which_half_of_the_resistivity_at_77K_lies_meV": 16}, "ground_state": {"method": "r²SCAN", "program": "dft", "energy_above_hull_meV_per_atom": 0, "magnetic_order": "none"}, "notes_on_the_results": {"notes": ["In μΩ cm, the resistivity is 1207 times the transport coupling, λ_tr, over the square of the plasma energy in eV, times 0.94 for how fully 300 K excites the phonons, and times 0.98 for the rest: the current favours the states that scatter least, and the bands change within kT of the Fermi level. The rise with temperature and the value at 77 K are by Ziman's formula, which at 77 K lay 10 to 80% above the full Boltzmann equation in our tests.", "The wire is a square one along c, the best of three directions at right angles, whose walls scatter every electron diffusely. Wires in other directions may differ: in our two tests on cubic metals, they gave up to 7% more in NiAl, and about twice as much in ReO₃.", "The mean free path isn't scaled to the converged plasma energy, and its convergence with the mesh for the Fermi surface wasn't checked. With an eighth of the points on the mesh for the Fermi surface, the resistivity comes out 1% lower, and the wire's differs by under 1%. The full mesh's density of states is within 3% of the converged one. The phonons' own mesh wasn't refined."]}, "run_times": {"this_property": ["r²SCAN single point, 2 runs (18 atoms): 8 s (36 k-points) and 23 s (288 k-points) on 4 vCPUs (AMD EPYC).", "r²SCAN relaxation (18 atoms, 150 k-points, 3 steps): 11 s on 16 vCPUs (AMD EPYC).", "r²SCAN DFPT electron–phonon coupling with its ground state, Boltzmann resistivity and Eliashberg equations (18 atoms, 6×6×6 k-mesh, 2×2×2 q-mesh, 14×14×14 fine k- and q-mesh): 20 min on 60 vCPUs (Intel Xeon).", "Together these used 20 vCPU-hours."]}}